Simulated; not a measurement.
{"formula": "KBiMnCl6", "space_group": "P-31c", "property": "relaxed structure and formation energy", "method": {"name": "r²SCAN+U+rVV10 (U = 1.7 eV on Mn)", "program": "dft", "known_error": "On oxides and halides with a U in our tests, it missed measured formation enthalpies by 0.03 eV per atom and volumes by 2% on average. Its competing phases and elements may have used any of our builds. Put on one zero, their energies agreed within 0.13 meV per atom in nine of ten, but about one magnetic run in fifty ended in another state."}, "notes": ["A learned potential took the relaxation's first steps, and DFT finished it. No distortion of lower symmetry was looked for, except any that an order of spins or orbitals brings, so the crystal may be unstable against one.", "The values with spin–orbit coupling rest on a further run, with no atom moved and the spins started along c. All the others leave it out. In our tests on four compounds of Pb, formation energies lay 0.12 eV per atom below measured enthalpies on average without the coupling, and 0.03 below with it.", "The hull is built from a list of measured and predicted phases of these elements, in the same method. Most of those were relaxed by a learned potential and then loosely by DFT, which in a few left the potential's cell as it was.", "The energies of the metals with a U, and of O₂, F₂ and Cl₂, each have a shift that is fitted to measured formation enthalpies.", "The formation energy is relative to bcc K, rhombohedral Bi, Mn's fitted energy and Cl₂'s fitted energy.", "Our list of phases has no other structure of this formula, so none was compared.", "In our tests on five chlorides and bromides, the gap in r²SCAN with a U was up to 1.5 eV too narrow.", "With spin–orbit coupling a gap in r²SCAN+U+rVV10 is usually too narrow, so it needn't be nearer the real one than the gap without.", "r²SCAN+U+rVV10 can choose the wrong magnetic order, or give one to a crystal that really has none."], "caution": "Some of these results are doubtful; see the notes after them.", "structure": {"cell": {"a": 6.839, "c": 13.055}, "sites": [["K", "2b", 0, 0, 0], ["Bi", "2c", "1/3", "2/3", 0.25], ["Mn", "2d", "2/3", "1/3", 0.25], ["Cl", "12i", 0.0192, 0.3788, 0.6357]], "relaxed_in": "r²SCAN+U+rVV10 (U = 1.7 eV on Mn)", "before_relaxation": {"source": "a calculated one from the Alexandria database", "space_group": "P-31c", "cell": {"a": 6.915, "c": 13.736}, "sites": [["K", "2b", 0, 0, 0], ["Bi", "2c", "1/3", "2/3", 0.25], ["Mn", "2d", "2/3", "1/3", 0.25], ["Cl", "12i", 0.0203, 0.3817, 0.6413]]}}, "values": {"formation_energy_eV_per_atom": -1.567, "energy_above_hull_meV_per_atom": 17, "band_gap_eV": 4.03, "gap_is_direct": false, "least_direct_gap_eV": 4.04, "density_g_per_cm3": 3.24, "volume_Å3_per_atom": 29.38, "magnetic_order": "ferromagnetic", "kind_of_order_is_decided_in_this_method": false, "net_moment_μB_per_formula_unit": 5.0, "formation_energy_with_spin_orbit_eV_per_atom": -1.517, "band_gap_with_spin_orbit_eV": 3.04, "dimensions_of_bonding": 3, "is_polar": false, "nearest_neighbours_Å": {"Mn–Cl": 2.55, "Bi–Cl": 2.72, "K–Cl": 3.09}, "neighbours": {"K": "6 Cl at 3.09 Å [KCl₆ octahedron]", "Bi": "6 Cl at 2.72 Å [BiCl₆ octahedron, angles 80 to 96°]", "Mn": "6 Cl at 2.55 Å [MnCl₆ octahedron, angles 86 to 96°]", "Cl": "1 Mn at 2.55 Å, 1 Bi at 2.72 Å (Mn–Cl–Bi 97°) and 1 K at 3.09 Å"}, "shortest_distances_of_other_pairs_Å": {"Bi–Mn": 3.95}, "lowest_mixture_of_other_formulas": [{"formula": "K2BiCl5", "space_group": "Pnma", "share_of_atoms": 0.444, "formation_energy_eV_per_atom": -1.765, "structure_is_from": "Alexandria"}, {"formula": "MnCl2", "space_group": "R-3m", "share_of_atoms": 0.333, "formation_energy_eV_per_atom": -1.635, "structure_is_from": "the Materials Project"}, {"formula": "BiCl3", "space_group": "Cmc2_1", "share_of_atoms": 0.222, "formation_energy_eV_per_atom": -1.146, "structure_is_from": "our own calculations"}], "energy_above_that_mixture_meV_per_atom": 17}, "notes_on_the_results": {"notes": ["The lowest orders that were compared lie within 1 meV per magnetic atom of each other, so in this method the crystal would order only below about 10 K, if at all, unless other pairs of spins couple more strongly.", "Through its 6 Cl, Bi shares edges with 3 Mn. Through its 6 Cl, Mn shares edges with 3 Bi. That count leaves out K.", "The relaxed crystal is itself among the listed phases, one from Alexandria.", "The magnetic order is undecided, since the lowest states are too close to rank with confidence.", "The gap depends on the order: in r²SCAN+U+rVV10 and on the same k-points, another state, with opposed spins and no net moment, has a gap that is 0.06 eV wider.", "Occupations of the d shells' natural orbitals, out of 1 for each spin, with U = 1.7 eV on Mn: Mn, majority 1.00 × 3, 0.99 × 2 and minority 0.09 × 2, 0.02 × 3.", "The band gap is indirect, from a point near k = (0.67, −0.33, 0.42) to Γ. Both edges of the gap belong to the majority spin. The least direct gap within one spin lies at Γ. Here k is in the reciprocal axes of the conventional cell."]}, "run_times": {"relaxation_and_ground_state": ["The learned potential PET-OMat, first guess at the structure, which DFT may not use (18 atoms): 9 s on 4 vCPUs (Intel Xeon).", "r²SCAN+U+rVV10 single point, 3 runs (18 atoms, 32 k-points, spin-polarised): from 29 s to 32 s (both of those: light settings) on 4 vCPUs (Intel Xeon), summing to 93 s.", "r²SCAN+U+rVV10 single point, 6 runs (spin-polarised): from 9 s (18 atoms, 75 k-points) to 28 s (36 atoms, 16 k-points, light settings) on 16 vCPUs, summing to 1.9 min.", "r²SCAN+U+rVV10 relaxation (18 atoms, 32 k-points, spin-polarised, 7 steps): 21 s on 16 vCPUs (Intel Xeon).", "r²SCAN+U+rVV10 single point with band energies, 3 runs (18 atoms, spin-polarised): from 14 s (75 k-points, bands at 9 k-points) to 28 s (75 k-points, bands at 26 k-points) on 16 vCPUs (Intel Xeon), summing to 56 s.", "r²SCAN+U+rVV10+SOC single point with band energies, 2 runs (18 atoms, 18 k-points): 27 s (with a search for the band edges over many further k-points) and 43 s (bands at 13 k-points) on 16 vCPUs (Intel Xeon).", "Together these used 76 vCPU-minutes."]}}